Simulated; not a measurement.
{"formula": "Hf4ZnN2", "space_group": "Cmcm", "property": "orbital make-up of the electronic states", "method": {"name": "r²SCAN, with Löwdin's projections of the states", "program": "our DFT code", "known_error": "In our tests on 61 crystals, our DFT code and VASP agreed within 0.05 eV on a centre and 1 point on a share nine times in ten, but another choice of orbitals often changes a share by 10 to 60% of itself, and typically moves a centre by 0.1 eV, or by 0.3 for an early metal's d and 0.7 for a metal's p."}, "notes": ["Our DFT code projects the states on free atoms' orbitals, made orthogonal by Löwdin's method, and our own script averages over energy, so counts and shares are approximate.", "A shell's centre is the mean energy of the middle 80% of its filled states, over all its element's atoms, and its marks are the means around their 10% and 90% points. Its count includes its share of the bonds, so a formally empty shell has one too.", "What a shell has below the lowest energy that is counted, as in the 2s bands of N, O and F, is left out, so its count can be short.", "In our tests against measurement (in arXiv:1505.05245 and arXiv:2007.11150), r²SCAN put the d states of Zn and Cd 1.6 to 3.2 eV too high.", "Energies are from the Fermi level, and states are counted down to −12 eV, or −17 for Zn 3d. A shell may have gaps between its marks, so its centre is a mean and needn't be a level. Weight in a distant band can pull a mark far out, and the centre too.", "Densities of states are of both spins, and are converged to about 5%, except beside narrow peaks and in dips. Those at the Fermi level are averaged over about 0.1 eV, so beside a steep edge they take in its tail.", "The rest of the states lies in shells that aren't named, such as most elements' outer s, or in no orbital, as between the atoms. Most metals' empty p shells aren't projected on, so their neighbours' counts and shares take in part of that weight.", "These states are calculated without spin–orbit coupling, which would split Hf 5d."], "structure": {"cell": {"a": 3.303, "b": 11.042, "c": 11.413}, "sites": [["Hf", "4a", 0, 0, 0], ["Hf", "4c", 0, 0.4229, 0.25], ["Hf", "8f", 0, 0.2618, 0.6072], ["Zn", "4c", 0, 0.1107, 0.25], ["N", "8f", 0, 0.3668, 0.0611]], "relaxed_in": "r²SCAN", "starting_structure": "a calculated one from the Alexandria database"}, "values": {"filled_shells": {"Hf 5d": {"electrons_per_atom": 2.9, "centre_eV": -2.75, "lower_mark_eV": -6.3, "upper_mark_eV": -0.6}, "Zn 3d": {"electrons_per_atom": 9.9, "centre_eV": -7.65, "lower_mark_eV": -7.8, "upper_mark_eV": -7.5}, "N 2p": {"electrons_per_atom": 4.1, "centre_eV": -5.33, "lower_mark_eV": -6.8, "upper_mark_eV": -3.8}}, "states_at_the_fermi_level_per_eV_per_atom": 0.26, "mean_states_per_eV_per_atom_in_ranges_from_the_fermi_level": {"−1.5 to 0 eV": 0.46, "−0.3 to 0 eV": 0.29, "0 to 0.3 eV": 0.26, "0 to 1.5 eV": 0.37}, "shares_at_the_fermi_level_percent": {"Hf 5d": 85, "N 2p": 5, "Zn 3d": 1, "the rest": 9}, "states_at_the_fermi_level_per_eV_per_atom_of_its_element": {"Hf 5d": 0.38, "Zn 3d": 0.018, "N 2p": 0.041}}, "ground_state": {"method": "r²SCAN", "program": "our DFT code", "energy_above_hull_meV_per_atom": 10, "magnetic_order": "none"}, "notes_on_the_results": {"notes": ["Within 1.5 eV of the Fermi level the density of states, per eV and atom and averaged over about 0.1 eV, is highest (0.66) at −1.30 eV. It stays above half of that from −2.58 to −0.43 eV, which reaches beyond those 1.5 eV. Within 1.5 eV of the Fermi level it is lowest (0.25) at +0.10 eV."]}, "run_times": {"this_property": ["Our DFT code, r²SCAN single point with density of states (14 atoms, 363 k-points, 2,646-point k-mesh for the density of states): 74 s on 16 vCPUs (AMD EPYC)."]}}